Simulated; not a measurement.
{"formula": "CeRuH6", "space_group": "R-3m", "property": "relaxed structure and formation energy", "method": {"name": "r²SCAN", "program": "dft", "known_error": "On compounds other than oxides and halides in our tests, it missed measured formation enthalpies by 0.06 eV per atom and volumes by 1.6% on average. Its competing phases and elements may have used any of our builds. Put on one zero, their energies agreed within 0.13 meV per atom in nine of ten, but about one magnetic run in fifty ended in another state."}, "notes": ["The hull is built from a list of measured and predicted phases of these elements, in the same method. Most of those were relaxed by a learned potential and then loosely by DFT, which in a few left the potential's cell as it was.", "In our tests the cohesive energies of 22 transition metals missed by 0.4 eV per atom on average, and a compound carries its elements' errors in proportion.", "The formation energy leaves out zero-point energy, which matters with so much hydrogen.", "The formation energy is relative to fcc Ce, hcp Ru and H₂ molecules.", "Our list of phases has no other structure of this formula, so none was compared.", "r²SCAN leaves the 4f electron of trivalent Ce at the Fermi level, which can make an insulator a metal. A partly filled 4f shell has several states in r²SCAN, and a calculation can end in one that is up to 0.1 eV per atom above the lowest."], "values": {"formation_energy_eV_per_atom": -0.34, "energy_above_hull_meV_per_atom": 88, "cohesive_energy_eV_per_atom": 3.38, "band_gap_eV": 0.79, "gap_is_direct": false, "least_direct_gap_eV": 0.9, "density_g_per_cm3": 6.28, "volume_Å3_per_atom": 8.17, "magnetic_order": "none", "dimensions_of_bonding": 3, "is_polar": false, "nearest_neighbours_Å": {"Ru–H": 1.67, "Ce–H": 2.44}, "neighbours": {"Ce": "12 H at 2.44 Å and 6 Ru at 3.20 Å", "Ru": "6 H at 1.67 Å and 6 Ce at 3.20 Å [RuH₆ octahedron]", "H": "1 Ru at 1.67 Å and 2 Ce at 2.44 Å"}, "lowest_mixture_of_other_formulas": [{"formula": "CeRuH5", "space_group": "Cc", "share_of_atoms": 0.875, "formation_energy_eV_per_atom": -0.49, "structure_is_by_analogy": true}, {"formula": "H2", "share_of_atoms": 0.125}], "energy_above_that_mixture_meV_per_atom": 88}, "structure": {"cell": {"a": 4.467, "c": 11.344}, "sites": [["Ce", "3a", 0, 0, 0], ["Ru", "3b", 0, 0, 0.5], ["H", "18h", 0.1524, 0.8476, 0.2475]], "relaxed_in": "r²SCAN", "before_relaxation": {"source": "a calculated one from the Alexandria database", "space_group": "R-3m", "cell": {"a": 4.473, "c": 11.185}, "sites": [["Ce", "3a", 0, 0, 0], ["Ru", "3b", 0, 0, 0.5], ["H", "18h", 0.1487, 0.8513, 0.2472]]}}, "notes_on_the_results": {"notes": ["DFT reaches this structure both by itself and after a learned potential has taken the relaxation's first steps. No distortion of lower symmetry was looked for, except any that an order of spins or orbitals brings, so the crystal may be unstable against one.", "Through its 12 H, Ce shares edges with 6 Ce and 6 Ru. Through its 6 H, Ru shares edges with 6 Ce.", "The relaxed crystal is itself among the listed phases, one from Alexandria.", "No moments survive from a start with parallel spins.", "The band gap is indirect, from a point near k = (0, 0.31, 1.01) to a point near k = (0, 0, 0.33). The least direct gap lies at a point near k = (0, 0.27, 0.92). Here k is in the reciprocal axes of the conventional cell.", "At its size, the gap in r²SCAN is typically 20 to 40% too narrow, by our tests, and can be under half the real one."]}, "run_times": {"relaxation_and_ground_state": ["The learned potential PET-MAD, first guess at the structure, which DFT may not use (8 atoms): 11 s on 4 vCPUs (AMD EPYC).", "r²SCAN single point, 5 runs (8 atoms): from 4 s (5×5×5 k-mesh, spin-polarised) to 8 s (784 k-points) on 4 vCPUs, summing to 28 s.", "r²SCAN relaxation, 3 runs (8 atoms): from 9 s (7×7×7 k-mesh, 2 steps) to 12 s (320 k-points, 7 steps) on 4 vCPUs, summing to 32 s.", "r²SCAN single point with band energies, 3 runs (8 atoms, 7×7×7 k-mesh): from 4 s (bands at 11 k-points) to 6 s (bands at 32 k-points) on 4 vCPUs, summing to 16 s.", "Together these used 5.8 vCPU-minutes."]}}